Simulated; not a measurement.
{"property": "core-level binding energies and their shifts (XPS)", "surface": "bare RuAl(110)", "species": "H2S (hydrogen sulfide), after a reaction on the surface. It is split into S (bonded to the surface's Al and Ru) and 2 × H (bonded to the surface's Ru). Within the adsorbate 2 S–H bonds opened.", "structure_from": "r²SCAN+rVV10 in our DFT code relaxed it, after a search with a learned potential. That search was for the whole adsorbate and met this product on the way, so other products may lie lower, and the barrier to it wasn't calculated. In that functional it lies at -3.79 eV from the clean slab and the free adsorbate.", "series": ["Core levels of the products of the adsorption of the hydrides of Si, P, S and Cl on bare RuAl(110), changing the element", "Core levels of the products of the adsorption of H2S and the thiols, RSH, on bare RuAl(110), changing the group R", "Core levels of the products of the adsorption of H2S on bare silicides and aluminides, changing the compound"], "slab": "The slab was cut from the bulk crystal, with 4 atomic layers. The lowest 2 are held at the bulk's places. Here its cell has 32 Ru, 32 Al, S and 2 H in all, on 1.00 nm², which makes 1.00 of the added species per nm².", "definition": "A binding energy is the energy that takes one electron out of that atom's core shell, with the other electrons relaxed and the nuclei held, as in the main line of an X-ray photoelectron spectrum (XPS). It counts from the Fermi level. For a shift from a gas, the clean face's work function is added. A shift is this line less the other, so that a positive one is a higher binding energy. Its initial-state part is the change in the depth of the shell's Kohn–Sham level without a hole, and its final-state part is the rest, which is negative where the hole is better screened. Satellites, multiplets and vibrations are left out.", "method": "Plane-wave PAW DFT in VASP 6.6.1, in r²SCAN, RPBE and PBEsol, all on that one structure, with a cutoff of 450 eV, real-space projectors, Gaussian smearing of 0.15 eV, a Γ-centred 3×3 mesh, and the Coulomb kernel cut off across the vacuum. The PAW files are Ru, Al_GW, S_GW and H. Each energy is the difference of two self-consistent total energies, with and without the hole (ΔSCF). The hole is spherical and has no spin, and the rest of the core is frozen. The runs have no spin. The electron goes to the Fermi level. Our own classical correction, for a charge and its mirror image with the calculated dipole, takes out the repulsion of the hole's periodic images. Charges are Bader's, from critic2, and count the hole's own. They're only a rough guide to a shift, since a hole makes its atom's basin swell, and the border between two atoms of one element moves easily. So a species' gain of Bader electrons overstates what the hole draws from the slab, most of all where its atom is bonded to the surface. A bond here is a distance within about 0.4 Å of the sum of two covalent radii.", "scale": "The calculation gives only differences, so each functional is made to match one measured line of each element, which no shift depends on: S 2p3/2 at 170.2 eV in H2S gas (as given by Jolly, 1980); Ru 3d5/2 at 280 eV from the Fermi level in ruthenium (as given by the X-Ray Data Booklet); Al 2p3/2 at 72.7 eV from the Fermi level in aluminium (as given by Preobrajenski et al., 2021).", "known_errors": "Our lab check was on faces of metals, clean and with atoms or small molecules. r²SCAN missed 19 measured shifts of the substrate's own top atoms by 0.07 eV on average, or 20% of their mean size (RPBE by 0.06 eV and PBEsol by 0.06 eV), and by 0.1 at most, and had the right sign in 15 of the 15 of 0.2 eV or more. It missed 34 binding energies by 0.20 eV on average, or 0.05% (RPBE by 0.26 eV and PBEsol by 0.27 eV), and by 0.7 at most. In a change of those from one species or surface to another it missed by 0.29 eV, or 23% of the changes' mean size. That met our own marks. It had no case like this one, with such a species on this sort of substrate, so these values' errors may be larger. The scale of Ru and Al is set in a metallic crystal, and carries over to other materials less well. On such scales r²SCAN's binding energies of gases were off from measurements by -0.1 to +0.1 eV for Sn, -1.2 to -0.3 eV for Ti, -1.1 to -0.3 eV for Cr, +0.3 to +0.4 eV for Fe and +0.2 to +0.9 eV for Co (at most 0.3%), and no other element was tested. A distance between such a line and another element's has that error too, and shifts between like compounds should be surer. On the molecules by which we chose the PAW files, r²SCAN's shifts differed on average from those of all-electron PySCF, whose whole core relaxes, by 0.29 eV for S (6%; 6 molecules; 0.05 eV in the final-state part alone), 0.34 eV for Ru (5%; 3 molecules; 0.07 eV in the final-state part alone) and 0.15 eV for Al (6%; 6 molecules; 0.09 eV in the final-state part alone). In tests on Al, Cu or Ru, a line moved by 0.02 eV on average and 0.07 at most with the holes twice as far apart, at the same coverage (6 holes, in PBEsol); by 0.01 eV on average and 0.02 at most with a finer k-mesh (6 holes, in PBEsol); by 0.04 eV on average and 0.14 at most with a cutoff of 600 eV and exact projectors (6 holes, in r²SCAN). At the top of a tall species the holes' distance moved one by 0.11 eV. No thicker slab of a metal was tested. No shift of a surface species from a free molecule was checked against measurements, and such a one also has the error of the face's vacuum level. The lines are for this coverage, and include the field of the species in the other cells. In three PBEsol tests outside metals, a quarter of the coverage moved a line by 0.14 to 0.37 eV, or 14 to 27% of the species' change to the vacuum level. A line also depends on its structure: bonds 0.02 Å shorter moved one molecule's Hf 4f by 0.22 eV.", "substrate": {"about": "Its own lines are of a hole in a supercell of 128 atoms of the bulk crystal, at the slab's calculated lattice. The scales' crystals have lattices of their own, so even a pure metal's line can differ a little from the one that sets its scale.", "binding_energy_eV": {"Ru 3d5/2": {"r²SCAN": 278.67, "RPBE": 278.71, "PBEsol": 278.68}, "Al 2p3/2": {"r²SCAN": 71.62, "RPBE": 71.71, "PBEsol": 71.67}}, "clean_face's_work_function_eV": {"r²SCAN": 4.75, "RPBE": 4.58, "PBEsol": 4.8}, "work_function_with_the_species_in_r²SCAN_eV": 4.91}, "lines": [{"line": "S 2p3/2", "atom": "S1", "which_is": "S, bonded to 2 Ru and Al of the surface", "atoms_like_it_with_itself": 1, "bond_lengths_ang": {"surface Ru": [2.29, 2.29], "surface Al": [2.37]}, "height_over_the_clean_face's_outermost_heavy_atom_ang": 1.8, "binding_energy_eV": {"r²SCAN": 161.09, "RPBE": 161.21, "PBEsol": 161.32}, "shifts": [{"from": "free H2S's S bonded to 2 H", "eV": {"r²SCAN": -4.36, "RPBE": -4.41, "PBEsol": -4.09}, "initial-state_part_in_r²SCAN_eV": 0.45, "final-state_part_in_r²SCAN_eV": -4.81}], "in_r²SCAN": {"bader_charge_without_and_with_the_hole_e": [-0.74, -0.62], "species'_gain_of_bader_electrons_with_the_hole": 0.88, "correction_for_the_hole's_images_already_included_eV": 0.0}}, {"line": "Ru 3d5/2", "atom": "Ru2", "which_is": "surface Ru bonded to H, 6 Al and 4 Ru, and to S of the species", "atoms_like_it_with_itself": 2, "bond_lengths_ang": {"H": [1.8], "Al": [2.56, 2.6, 2.64, 2.64, 2.69, 2.69], "Ru": [2.94, 2.99, 3.03, 3.06], "species S": [2.29]}, "height_over_the_clean_face's_outermost_heavy_atom_ang": 0.1, "binding_energy_eV": {"r²SCAN": 279.13, "RPBE": 279.14, "PBEsol": 279.1}, "shifts": [{"from": "the substrate's own line", "eV": {"r²SCAN": 0.46, "RPBE": 0.43, "PBEsol": 0.42}, "initial-state_part_in_r²SCAN_eV": 0.5, "final-state_part_in_r²SCAN_eV": -0.04}], "in_r²SCAN": {"bader_charge_without_and_with_the_hole_e": [-1.21, -1.18], "correction_for_the_hole's_images_already_included_eV": 0.0}}, {"line": "Al 2p3/2", "atom": "Al3", "which_is": "surface Al bonded to 6 Ru and 3 Al, and to S of the species", "atoms_like_it_with_itself": 1, "bond_lengths_ang": {"Ru": [2.53, 2.53, 2.57, 2.57, 2.69, 2.69], "Al": [2.89, 2.99, 3.0], "species S": [2.37]}, "height_over_the_clean_face's_outermost_heavy_atom_ang": 0.0, "binding_energy_eV": {"r²SCAN": 72.15, "RPBE": 72.21, "PBEsol": 72.19}, "shifts": [{"from": "the substrate's own line", "eV": {"r²SCAN": 0.53, "RPBE": 0.5, "PBEsol": 0.52}, "initial-state_part_in_r²SCAN_eV": 0.64, "final-state_part_in_r²SCAN_eV": -0.11}], "in_r²SCAN": {"bader_charge_without_and_with_the_hole_e": [1.92, 0.64], "correction_for_the_hole's_images_already_included_eV": 0.0}}, {"line": "Ru 3d5/2", "atom": "Ru4", "which_is": "surface Ru bonded to H, 6 Al and 4 Ru", "atoms_like_it_with_itself": 2, "bond_lengths_ang": {"H": [1.84], "Al": [2.55, 2.58, 2.58, 2.59, 2.6, 2.61], "Ru": [2.98, 2.99, 3.01, 3.01]}, "height_over_the_clean_face's_outermost_heavy_atom_ang": 0.0, "binding_energy_eV": {"r²SCAN": 278.65, "RPBE": 278.68, "PBEsol": 278.65}, "shifts": [{"from": "the substrate's own line", "eV": {"r²SCAN": -0.02, "RPBE": -0.03, "PBEsol": -0.03}, "initial-state_part_in_r²SCAN_eV": 0.09, "final-state_part_in_r²SCAN_eV": -0.11}], "in_r²SCAN": {"bader_charge_without_and_with_the_hole_e": [-1.63, -1.49], "correction_for_the_hole's_images_already_included_eV": 0.0}}], "agreement_of_the_functionals": {"shifts_whose_sign_they_agree_on": 3, "shifts_whose_sign_they_disagree_on": 0, "other_shifts_within_0.1_eV_of_zero_in_one_or_more": 1, "their_mean_span": "0.10 eV, or 8% of the shifts' mean size"}, "clean_face's_top_atoms'_binding_energies_in_r²SCAN_eV": ["Ru bonded to 6 Al and 4 Ru, 0.0 Å deep: 278.53", "Al bonded to 6 Ru and 4 Al, 0.0 Å deep: 71.71", "Al bonded to 8 Ru and 6 Al, 2.1 Å deep: 71.68", "Ru bonded to 8 Al and 6 Ru, 2.1 Å deep: 278.81"], "structure": {"about": "In Å, with z along the outward normal. The atoms with lines are numbered, and the rest of the species and the slab's nearest atoms follow.", "cell_ang": [[11.907, 0.0, 0.0], [-5.954, 8.42, 0.0], [0.0, 0.0, 19.0]], "atoms": ["S1 0.00 0.00 0.00", "Ru2 1.48 0.63 -1.64", "Al3 0.00 -1.61 -1.74", "Ru4 4.47 0.63 -1.72", "H 2.98 0.18 -0.75", "Ru -1.47 0.63 -1.64", "Ru -1.50 -3.65 -1.76", "Ru 1.51 -3.64 -1.76", "Al 5.96 2.70 -1.77", "Al 2.94 2.72 -1.77", "Ru -1.48 -1.46 -3.83", "Ru 1.49 -1.46 -3.83", "Al 5.95 -1.47 -1.75", "Al 3.00 0.63 -3.86", "Al 5.96 0.63 -3.85", "Al 0.00 2.77 -1.80", "Al 3.00 -1.52 -1.79", "Al 0.00 0.64 -3.83", "Al 0.00 -3.57 -3.85", "Ru 7.45 0.63 -1.72", "Al -2.99 -1.52 -1.79", "Ru 4.47 2.74 -3.86", "Ru 4.47 -1.48 -3.86", "Ru 1.49 2.73 -3.86", "H -2.97 0.20 -0.75"]}, "run_times": ["the ground state of a slab in VASP, in PBEsol and then RPBE and then r²SCAN (67 atoms): 1,128 s on 16 vCPUs (AMD EPYC).", "a core hole of a slab in VASP, in PBEsol and then RPBE and then r²SCAN, 4 runs (67 atoms): 584 to 1,329 s each on 16 vCPUs (AMD EPYC, Intel Xeon)."]}